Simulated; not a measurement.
{"formula": "CdZnSi2P4", "space_group": "I-4", "property": "point defect", "of": {"defect": "Fe on Zn's site"}, "method": {"name": "r²SCAN supercell at one k-point, searched from several starting structures in PBEsol, corrected for its size, and set against HSE06's band edges", "program": "VASP 6.6.1, with our DFT code for the band edges and the permittivity, and pydefect 0.10.1 for the correction", "known_error": "Twenty-nine levels of Ti to Cu, nearly all in tetrahedral semiconductors, were 0.2 eV from measured ones on average, but both in gaps of over 3.5 eV were 0.8 too high; formation energies were 0.5 eV off for Schottky and Frenkel pairs, nearly all in halides, and a like calculation of neutral oxygen vacancies was 0.8 eV off."}, "notes": ["Charges from +2 to −4 were calculated, in a supercell of 48 atoms whose images lie 10.2 Å apart. There, at one mean-value k-point, away from Γ, VASP relaxed 32 defect structures with PBEsol, and then, with r²SCAN, the best at each charge that the defect held. A relaxation stops, often at its first step in the second functional, once it is predicted to gain under 4 meV more in the first or 8 meV in the second, and that gain is counted. One that runs out of steps may have up to 50 meV left. The size correction (after Kumagai and Oba) uses a static permittivity of 11.6 to 11.8 by axis.", "Where Fe has a partly filled d or f shell, its levels are less sure, since r²SCAN misplaces such a shell.", "The remaining notes are on the crystal's structure and ground state.", "The gap in r²SCAN is typically 20 to 30% too narrow, by our tests."], "caution": "Some of these results are doubtful; see the notes after them.", "values": {"host_band_gap_eV": 2.13, "stable_charges": [1, 0, -1], "transition_levels": [{"charges": "+1/0", "above_valence_band_eV": 0.43, "below_conduction_band_eV": 1.71}, {"charges": "0/-1", "above_valence_band_eV": 1.46, "below_conduction_band_eV": 0.68}], "formation_energy_with_fermi_level_at_valence_band_top_eV": {"+2": 1.03, "+1": 0.34, "0": 0.77, "-1": 2.22, "-2": 4.95}, "formation_energy_with_fermi_level_in_mid_gap_eV": 0.77, "growth_for_these_energies": {"favours_the_defect": "most", "chemical_potentials_from_elements_at_0_K_eV": {"Fe": -0.64, "Zn": -0.85}, "in_equilibrium_with": ["the phases into which the crystal would decompose, in its place", "solid CdSiP₂ from the Materials Project", "solid FeP₂ from the Materials Project", "solid FeSi₂ from the Materials Project", "solid FeSi₄P₄ from the Materials Project"]}, "unpaired_electrons": {"+1": 5, "0": 4, "-1": 3}, "capture_of_a_carrier": {"charge_before": -1, "captures": "hole", "zero_phonon_line_eV": 1.46, "relaxation_energy_eV": 0.14, "mean_phonon_energy_meV": 34, "huang_rhys_factor": 4.1, "classical_barrier_to_nonradiative_capture_eV": 3.04, "emission_peak_if_radiative_eV": 1.31, "emission_width_at_300_K_eV": 0.22}}, "structure": {"cell": {"a": 5.527, "c": 10.512}, "sites": [["Cd", "2a", 0, 0, 0], ["Zn", "2c", 0, 0.5, 0.25], ["Si", "2b", 0, 0, 0.5], ["Si", "2d", 0, 0.5, 0.75], ["P", "8g", 0.2183, 0.2385, 0.6304]], "relaxed_in": "r²SCAN", "starting_structure": "a calculated one from the Open Quantum Materials Database"}, "ground_state": {"method": "r²SCAN", "program": "our DFT code", "energy_above_hull_meV_per_atom": 14, "magnetic_order": "none"}, "notes_on_the_results": {"notes": ["Aligned by the mean electrostatic potential, HSE06's valence-band top lies 0.31 eV below r²SCAN's, and its conduction-band bottom 0.10 eV above r²SCAN's, whose gap is 1.72 eV with the supercell's settings. Unless it is said below, a deep level stays put while those edges move, so its depth changes by that edge's shift.", "At a charge of 0, with four unpaired electrons and 93% of the atoms' spin on one Fe, it has 4 P at 2.37 Å, where Zn had 4 P at 2.40 Å. At a charge of −1, with three unpaired electrons and 97% of the atoms' spin on one Fe, it has 4 P at 2.31 Å, where Zn had 4 P at 2.40 Å. At a charge of +1, with five unpaired electrons and 85% of the atoms' spin on one Fe, it has 4 P at 2.37 Å, where Zn had 4 P at 2.40 Å.", "These energies put the crystal 14 meV per atom above its competing phases of other formulas, which is within the functional's error, so it is taken as level with them, which narrows the chemical potentials' range or fixes them.", "At a charge of −1 the defect can capture a hole from the valence-band top, which frees 1.46 eV. The atoms then move, by 1.1 amu^½ Å in mass-weighted distance, and give 0.14 eV to phonons, so the emission peaks at 1.31 eV. Of that relaxation, 0.04 eV is the correction for the cell's size, mostly for the ions' polarisation beyond it. The motion and its forces are only those within the cell. By the forces that set off that motion, the phonons' mean energy is 34 meV, and so the Huang–Rhys factor is 4.1. That makes the band 0.16 eV wide at half its height in the cold, and 0.22 eV at 300 K. The two states' parabolas cross 3.0 eV up, which is the classical barrier to capture without light. Any error in HSE06's gap passes into these energies. Stiff modes rule the phonons' mean energy, so the Huang–Rhys factor is a lower bound. This isn't the light of a transition within Fe's own d or f shells, which wasn't calculated. In our tests in GaN, this method's emission peaks were 0.15 to 0.9 eV too low.", "With the Fermi level at the valence-band top, the formation energy is 11.53 eV at a charge of −4. By these runs that charge is never stable, and in a larger cell the defect may not keep it.", "At a charge of +2, where it isn't stable, the last carriers may be the band's own, which only so small a cell holds near the defect. An electron that might trap itself beside it wasn't sought. Only the nearest neighbours are listed, so longer bonds may be left out."]}, "run_times": {"this_property": ["Our DFT code, r²SCAN single point (8 atoms, 4×4×4 k-mesh): 6 s on 4 vCPUs (AMD EPYC).", "Our DFT code, HSE06 single point with band energies (8 atoms, 4×4×4 k-mesh, bands at 1 k-point): 25 s on 16 vCPUs (AMD EPYC).", "Our DFT code, r²SCAN single point with band energies (8 atoms, 128 k-points, bands at 4 k-points): 14 s on 4 vCPUs (Intel Xeon).", "Our DFT code, r²SCAN DFPT Γ-point phonons, permittivity and Born charges with their ground state (8 atoms, 5×5×5 k-mesh, further k-points of its own for the field's response): 24 s on 16 vCPUs (AMD EPYC).", "pydefect, finite-size charge corrections, 40 runs: 2 to 3 s each on 4 vCPUs (AMD EPYC), summing to 1.7 min.", "Its runs, timed or not, include those on the perfect crystal, and any on an element, but not those behind its hull of competing phases."]}}